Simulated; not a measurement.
{"step": "cyclo[C(CH3)CH2CH2CH2CH2]* → cyclo[C(CH3)CH2CH2CH2CH]* + H*", "face": "Al₃Sc(111)", "about": "Part of a network of reactions for the thermal atomic layer deposition of Al3Sc on itself. The slab was cut from the crystal at rev-vdW-DF2's lattice (a = 4.094 Å), and is 7.3 Å thick, with its lowest 50% of atoms held and Al and Sc outermost. In rev-vdW-DF2 it had the lowest surface energy of 9 endings of 5 low-index faces that aren't polar, each in its smallest cell, at chemical potentials midway between those of the film's equilibria with its two neighbouring solids. In rev-vdW-DF2's tests of this slab with Cl, CO and an adatom, a finer k-mesh than the energies' moved an energy of adsorption by up to 0.03 eV (2.3%), a wider cell (where the site was the same) by 0.04 eV (2.8%), and more held layers by 0.11 eV (7.6%), where the percentages are of those energies' mean size.", "method": "Plane-wave PAW DFT in our DFT code. rev-vdW-DF2 made the structures and vibrations, from starts that learned potentials proposed, and r²SCAN+rVV10, optB88-vdW and RPBE are single points on those structures. optB88-vdW is close kin to rev-vdW-DF2, so their agreement shows little, and RPBE has no dispersion, so it binds large fragments too weakly. A star marks what is adsorbed. Each fragment is alone in its cell on a clean face, where a film that grows is crowded and rough. Energies are electronic, with no zero-point energy unless they say so. The slab is Al48Sc16, with its lowest 32 atoms held, in a cell of 1.16 nm² by 25 Å, with a dipole correction. Its k-mesh is 2×2 shifted for structures and 3×3 shifted for energies, which are extrapolated from a Gaussian smearing of 0.2 eV. Each energy had a search for lower electronic states. rev-vdW-DF2's also tested for a magnet, and the other methods have spin only where it found one. Wavenumbers are with the slab held still, so by the reduced mass the stretch of a bond to one of its atoms is too low, by up to about half where that atom is much the lighter. Reactants and products are each at their lowest found, and apart, from runs that aren't among those timed here. Atoms count as bonded within 1.22 times the sum of their covalent radii plus 0.1 Å, and hollows of different stacking aren't told apart.", "search": "The learned potential PET-MAD began 18 scans and 40 guesses with the bonds half made, and refined the lowest, which it also tried at 24 other places. Another learned potential climbed from 32 copies of the lowest tops. DFT tried 3 of the lowest paths, and a lower one may exist. Moves between sites and conformers are taken to be faster than the step. One calculator jumped between all these structures, which is the likely cause of any warning on its trajectory's energy.", "known_errors": ["Against 15 barriers of small molecules on Ru, Rh, Ir and NiAl, derived from measurements (three are those of functionals that match molecular beams, one of them RPBE), the mean absolute error was 0.41 eV (46% of the mean size) in rev-vdW-DF2, 0.50 (55%) in r²SCAN+rVV10, 0.35 (39%) in optB88-vdW and 0.16 (18%) in RPBE. On average rev-vdW-DF2 put the 7 from the gas 0.56 eV (77%) too low, the 5 splittings on the surface 0.29 eV (31%) too low and the 3 recombinations 0.28 eV (22%) too high. In rev-vdW-DF2, 29 differences between them of over 0.2 eV (0.87 on average) were 58% off, and 86% had the right sign. So rev-vdW-DF2 missed our pass mark (0.2 eV and 25%, with differences under 50% off and 85% right in sign). RPBE met it. Trends between faces are barely tested. No measured case had a halogen, a precursor or a large ligand, or was on Mo or a silicide.", "A random 162 steps were searched again on PET-MAD alone, about three times as hard and from another seed. In rev-vdW-DF2 its top was over 0.1 eV lower (about 14% of a typical barrier) in 24, and that much higher in 11. Only 10 of the lower ones were converged saddles that lead to the products, and those were at most 0.5 eV lower.", "As a test of the program alone, VASP made r²SCAN+rVV10 single points on the same structures for 1099 steps of smaller fragments without spin. Its barriers differed from our DFT code's by a mean 0.004 eV (0.6% of their mean size), and by at most 0.03."], "outcome": "The top is a saddle that was converged on DFT's forces, with a negative curvature along its mode. DFT relaxations from its two sides gave the structures before and after it. Those could stop at 0.05 eV/Å, so either may be a shelf and no true minimum.", "top_above_the_reactants_eV": {"rev-vdW-DF2": 0.52, "r²SCAN+rVV10": 0.57, "optB88-vdW": 0.54, "RPBE": 0.49, "range": "0.08 eV, 15% of their mean size (0.05 eV without RPBE)"}, "reaction_energy_eV": {"rev-vdW-DF2": -0.12, "r²SCAN+rVV10": -0.14, "optB88-vdW": -0.17, "RPBE": -0.36, "range": "0.24 eV, 122% of their mean size (0.05 eV without RPBE)", "signs": "agree"}, "rates": {"about": "By transition-state theory, at kT/h over the highest in free energy of the top and the two sides, with no tunnelling, diffusion or count of equivalent paths. Where two fragments meet, a constant is per site, and is to be multiplied by both coverages. The adsorbate's atoms vibrate harmonically on a rigid slab, with imaginary modes and those under 50 cm⁻¹ raised to that, which understates the entropy of what is loosely bound.", "°C": [200, 300, 400], "forward": {"rev-vdW-DF2_zero_point_change_to_the_top_eV": -0.14, "rev-vdW-DF2_prefactor_over_the_top_at_300_°C_per_s": "1.2e+13", "log10_rate_constant_per_s": {"rev-vdW-DF2": [8.9, 9.7, 10.3], "r²SCAN+rVV10": [8.4, 9.3, 10.0], "optB88-vdW": [8.8, 9.6, 10.2], "RPBE": [9.3, 10.0, 10.6], "range": [0.9, 0.7, 0.6], "range_without_RPBE": [0.5, 0.4, 0.3]}}, "backward": {"rev-vdW-DF2_zero_point_change_to_the_top_eV": -0.02, "rev-vdW-DF2_prefactor_over_the_top_at_300_°C_per_s": "1.3e+12", "log10_rate_constant_per_s": {"rev-vdW-DF2": [5.5, 6.7, 7.5], "r²SCAN+rVV10": [4.8, 6.1, 7.0], "optB88-vdW": [4.9, 6.1, 7.0], "RPBE": [3.3, 4.8, 5.9], "range": [2.2, 1.9, 1.6], "range_without_RPBE": [0.7, 0.6, 0.5]}}}, "in_rev-vdW-DF2": {"apart": {"cyclo[C(CH3)CH2CH2CH2CH2]*": "C to 1 Sc; C to 1 Al", "cyclo[C(CH3)CH2CH2CH2CH]*": "no bond to the slab", "H*": "H to 2 Al and 1 Sc"}, "along_the_path": {"before": {"eV_against_the_top_on_the_structures_mesh": -0.49, "parting_C15–H17_Å": 1.13, "bonded": "C to 1 Al; C to 1 Sc; H to 1 Sc"}, "top": {"eV_against_the_top_on_the_structures_mesh": 0.0, "parting_C15–H17_Å": 1.48, "bonded": "C to 1 Sc (×2); H to 1 Al and 1 Sc"}, "after": {"eV_against_the_top_on_the_structures_mesh": -0.62, "parting_C15–H17_Å": 2.81, "bonded": "H to 2 Al and 1 Sc"}}, "at_the_top": {"bonds_to_the_slab_Å": {"C5–Sc(s)": [2.66], "C15–Sc(s)": [2.71], "H17–Al(s)": [1.96], "H17–Sc(s)": [1.98]}, "own_bonds_Å": {"C1–C5": 1.51, "C5–C6": 1.53, "C6–C9": 1.53, "C9–C12": 1.54, "C5–C15": 1.42, "C12–C15": 1.53}, "bader_charge_e": -0.69, "bader_charges_e": {"C1": 0.02, "C5": -0.18, "C6": 0.03, "C9": 0.03, "C12": 0.04, "C15": -0.1}, "work_function_eV": {"clean": 4.43, "with_it": 3.92}, "d_band_centre_of_the_bonded_atoms_when_clean_eV": 1.95, "largest_move_of_a_slab_atom_Å": 0.25, "wavenumbers_cm-1": "797i 42 57 68 124 159 183 224 258 291 352 437 552 575 709 794 835 863 896 917 966 988 1011 1039 1088 1101 1144 1182 1201 1225 1254 1269 1292 1352 1358 1410 1416 1419 1428 1431 1453 2857 2861 2884 2913 2939 2939 2954 2983 2993 2995", "structure_Å": "C1 0.00 0.00 3.02; H2 -0.66 -0.82 2.70; H3 1.01 -0.19 2.62; H4 0.07 -0.07 4.13; C5 -0.53 1.37 2.65; C6 -1.85 1.78 3.28; H7 -2.75 1.35 2.81; H8 -1.84 1.40 4.33; C9 -1.83 3.32 3.29; H10 -2.39 3.76 4.12; H11 -2.29 3.70 2.36; C12 -0.33 3.67 3.31; H13 -0.11 4.65 2.87; H14 0.04 3.69 4.36; C15 0.34 2.50 2.61; H16 1.41 2.33 2.79; H17 0.64 3.12 1.30; Sc(s) -0.31 1.92 0.05; Al(s) 1.09 4.45 -0.07"}}, "run_times": ["a search for a fragment's poses with the learned potential PET-MAD (81 atoms): 597 s on 16 vCPUs (AMD EPYC).", "a search for a step's saddles with the learned potential PET-MAD (81 atoms): 1,549 s on 16 vCPUs (AMD EPYC).", "rev-vdW-DF2 search for a saddle and its ends in our DFT code, with the learned potential PET-MAD choosing the steps, 2 runs (81 atoms): 289 to 674 s each on 16 vCPUs (AMD EPYC).", "rev-vdW-DF2 relaxation of a slab in our DFT code (64 atoms): 17 s on 16 vCPUs (AMD EPYC).", "rev-vdW-DF2 single point on a slab in our DFT code, with a search for lower electronic states, 3 runs (64 to 81 atoms): 14 to 262 s each on 16 vCPUs (AMD EPYC).", "r²SCAN+rVV10 single point on a slab in our DFT code, with a search for lower electronic states, 2 runs (64 to 81 atoms): 59 to 116 s each on 16 vCPUs (AMD EPYC).", "optB88-vdW single point on a slab in our DFT code, with a search for lower electronic states, 2 runs (64 to 81 atoms): 23 to 58 s each on 16 vCPUs (AMD EPYC).", "RPBE single point on a slab in our DFT code, with a search for lower electronic states, 2 runs (64 to 81 atoms): 12 to 25 s each on 16 vCPUs (AMD EPYC).", "searches for saddles and their ends with a learned potential, and not DFT (81 atoms): 19 s on one shared H100.", "rev-vdW-DF2 force constants of an adsorbate by finite differences in our DFT code, 3 runs (81 atoms): 293 to 582 s each on 16 vCPUs (AMD EPYC)."]}